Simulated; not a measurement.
{"case": "Li as an interstitial at the interface of SiO₂ on Si(001), abrupt model", "method": "The results below are calculated by density functional theory, and not measured. Each follows the name of its functional. The learned potential PET-MAD relaxed 244 starting structures. From its lowest, the roomiest holes, forms found in other regions and displacements of the best, r²SCAN in our DFT code (PAW, 500 eV, Gaussian smearing of 0.1 eV) relaxed 43 to 0.02 eV/Å on a shifted 3×3 k-mesh, and gave the listed sites' values on 6×6. The slab has a dipole correction. Its two ends are held, at the distance that PET-MAD's relaxation or else the clean cell gave, unless r²SCAN's stress across it was over 0.3 GPa and so reset that. HSE06, also in our DFT code, ran on the whole cell at r²SCAN's structures. Its value is its difference from r²SCAN on 3×3, added to r²SCAN's. Taking that on 2×2 instead moves the energies and shifts that are given by up to 0.02 eV. For the lower density, only each region's lowest site, and any undistorted rival of a distorted one, were relaxed again by r²SCAN in a wider cell, with spin where they had it and values on 2×2. The meshes leave a change of under about 0.03 eV between the densities unresolved. A site has spin only where a moment is given. Nothing has spin–orbit coupling.", "check_against_measurements": "This method failed its check against measurements: at Si/SiO₂, r²SCAN missed six segregation energies from silicon's interior by 0.46 eV (root mean square), binding all five donors and acceptors 0.4 to 0.5 eV too weakly, and HSE06 did no better. Four energies that involve the oxide's interior put the dopant 2.5 to 4.6 eV too high there, and five potential steps missed measured changes in the band offset, mostly at unknown densities of dopant, by 1.06 eV, against 0.64 eV for guessing no change. No measurement tested the offsets themselves, which site is lowest, or any interface but SiO₂ on Si and on SiC.", "numerical_checks": "In 13 cases at insulators, r²SCAN single points in VASP came within 0.06 eV of our DFT code's for one segregation energy each and any shift, and a finer k-mesh moved those by up to 0.03 eV. A longer search found one lower site for that energy, of N by 0.18 eV, and a form of Se in Si that only a dense sheet can take.", "limits": "This is one ordered interface at 0 K, with one dopant atom in each cell. It has no steps, dislocations, vacancies, clusters or second phases, which can dominate a real sample, and nothing tests whether so much of the dopant would dissolve.", "interface": "Calculated figures here are r²SCAN's, unless another method is named. The slab has 29 Å of Si(001), at r²SCAN's lattice constant (a = 5.444 Å), under 15 Å of SiO₂. The oxide is one small network of SiO₄ tetrahedra, of about 2.2 g/cm³ on average, which stands in for the glass but repeats with the cell. The middle of its widest cage is about 2.9 Å from the nearest atom. No bond dangles, and hydrogen closes both outer faces. The cell has four Si atoms that bond both to O and to the semiconductor, with which they are counted. They lie in one plane, and each has two O neighbours. Two O atoms each bridge two of them. It is from 288 networks that were annealed by switching bonds under a model of springs. Of the denser ones with this bonding, the learned potential PET-MAD picked and annealed four of low energy, and r²SCAN's energies chose among those. A real interface has many local structures, and this is only one. It was relaxed in r²SCAN with its top free, and its outer atoms at both ends are held from then on. Two dozen coolings of 3 ps with PET-MAD, which began at 700 to 1900 K, reached no lower structure (by more than 0.015 eV, once r²SCAN had relaxed the nearest).", "definitions": "The segregation energy is that of the cell with Li on the lowest site found at the interface, less that with it on the lowest found in one side's interior, both as an interstitial. It is negative where the dopant prefers the interface, which reaches from about 3.9 Å under the boundary to 4.3 Å over it. The boundary is the height at which Si, below, meets SiO₂. The energies in sites count from that lowest site at the interface. Every cell is neutral and has one dopant, so in an interior too the dopants form a sheet. Its carriers can pass to the other side, 1 to 2 nm away, so that reference isn't a bulk crystal's at a set Fermi level. The shift, or potential step, is the rise that the dopant gives to the bands of SiO₂ against those of Si, from the electrostatic potential at each side's deep atoms. Li was also tried in place of O or Si, with DFT only where the potential put that near the lowest. Sites that replace different atoms are compared at the chemical potentials that the crystals Si and SiO₂ set, which is the oxygen-poor limit, with silica or germania in the quartz form.", "warnings": ["Some of these results are doubtful; see the notes after them."], "dopant_density_in_1e14_per_cm2": 1.69, "segregation_energy_eV": {"from the interior of Si": {"r2SCAN": -0.9, "HSE06": -0.88}, "from the interior of SiO₂": {"r2SCAN": null, "HSE06": null}}, "potential_step_eV": {"r2SCAN": -2.29, "HSE06": -2.37}, "lowest_site_at_the_interface": {"relaxed_in": "r2SCAN", "place": "the interface", "sort": "as an interstitial", "height_over_the_boundary_A": 1.6, "neighbours": "4 O at 1.93 to 2.18 Å"}, "partition_energy_eV": {"inside SiO₂ less inside Si": {"r2SCAN": null, "HSE06": null}}, "at_a_lower_density_in_r2SCAN": {"dopant_density_in_1e14_per_cm2": 0.42, "segregation_energy_eV": {"from the interior of Si": -1.24, "from the interior of SiO₂": null}, "potential_step_eV": -0.92, "neighbours_at_the_interface": "4 O at 1.96 to 2.15 Å"}, "sites": [{"relaxed_in": "r2SCAN", "place": "the interior of Si", "sort": "as an interstitial", "height_over_the_boundary_A": -12.7, "neighbours": "10 Si at 2.44 to 2.76 Å", "counts_as_the_interface": false, "energy_eV": {"r2SCAN": 0.9, "HSE06": 0.88}}, {"relaxed_in": "r2SCAN", "place": "the interface", "sort": "as an interstitial", "height_over_the_boundary_A": 1.6, "neighbours": "4 O at 2.01 to 2.08 Å", "counts_as_the_interface": true, "energy_eV": {"r2SCAN": 0.02}, "potential_step_eV": {"r2SCAN": -2.21}}, {"relaxed_in": "r2SCAN", "place": "the interface", "sort": "as an interstitial", "height_over_the_boundary_A": 1.6, "neighbours": "4 O at 1.97 to 2.03 Å", "counts_as_the_interface": true, "energy_eV": {"r2SCAN": 0.0}, "potential_step_eV": {"r2SCAN": -2.25}}, {"relaxed_in": "r2SCAN", "place": "the interface", "sort": "as an interstitial", "height_over_the_boundary_A": 1.6, "neighbours": "4 O at 1.93 to 2.18 Å", "counts_as_the_interface": true, "energy_eV": {"r2SCAN": 0.0, "HSE06": 0.0}, "potential_step_eV": {"r2SCAN": -2.29, "HSE06": -2.37}}, {"relaxed_in": "r2SCAN", "place": "the interface", "sort": "as an interstitial", "height_over_the_boundary_A": 1.6, "neighbours": "4 O at 1.86 to 2.03 Å", "counts_as_the_interface": true, "energy_eV": {"r2SCAN": 0.0, "HSE06": -0.01}, "potential_step_eV": {"r2SCAN": -2.31, "HSE06": -2.39}}, {"relaxed_in": "r2SCAN", "place": "the interior of SiO₂", "sort": "as an interstitial", "height_over_the_boundary_A": 8.3, "neighbours": "4 O at 2.12 to 2.22 Å", "counts_as_the_interface": false, "energy_eV": {"r2SCAN": 1.28}, "raises_the_upper_ends_levels_against_the_lowers_by_eV": {"r2SCAN": -2.89}}], "change_in_an_electrons_potential_energy": {"about": "In r²SCAN, with the dopant on that lowest site: the median over the other atoms in slices of 4 Å, against the deep atoms of Si.", "height_over_the_boundary_A": [-29, -26, -22, -18, -14, -10, -6, -2, 3, 7, 10, 14], "eV": [0.01, 0.01, 0.0, -0.01, -0.03, -0.09, -0.24, -0.71, -2.04, -2.26, -2.28, -2.3]}, "why_null": ["For r²SCAN's segregation energy from SiO₂, HSE06's segregation energy from SiO₂, r²SCAN's partition energy, HSE06's partition energy and the lower density's energy from SiO₂: inside SiO₂ the dopant trades charge with Si, so that its energy there is largely that of charging the slab, and depends on its depth."], "structures": {"about": "Cartesian positions in Å, both relaxed in r²SCAN. The doped one has the lowest site at the interface, and began from PET-MAD's relaxed structure. Atoms count from 1.", "cell": [[7.6995, 0.0, 0.0], [0.0, 7.6995, 0.0], [0.0, 0.0, 59.0747]], "boundary_z": 36.48, "held_atoms": [81, 82, 83, 84, 85, 86, 87, 88, 89, 90, 91, 92, 93, 94, 95, 96, 103, 106, 109, 113, 117, 118, 119, 120, 122, 126, 132, 148, 150, 155], "clean": ["Si 3.843 2.349 35.931", "Si 3.910 5.507 36.017", "Si 7.666 1.525 35.892", "Si 0.000 6.081 36.007", "Si 5.747 1.912 34.605", "Si 5.798 5.778 34.652", "Si 1.916 1.953 34.639", "Si 1.952 5.795 34.719", "Si 5.817 3.858 33.279", "Si 5.726 7.686 33.264", "Si 1.970 0.003 33.310", "Si 1.887 3.890 33.304", "Si 3.845 3.860 31.965", "Si 3.836 7.684 31.887", "Si 0.009 0.011 31.967", "Si 0.009 3.881 31.897", "Si 3.846 1.942 30.580", "Si 3.842 5.756 30.556", "Si 0.011 1.927 30.582", "Si 0.001 5.809 30.562", "Si 5.778 1.935 29.223", "Si 5.774 5.785 29.205", "Si 1.927 1.933 29.210", "Si 1.921 5.780 29.196", "Si 5.781 3.855 27.851", "Si 5.770 0.014 27.851", "Si 1.930 0.010 27.845", "Si 1.918 3.853 27.842", "Si 3.852 3.856 26.491", "Si 3.852 0.011 26.482", "Si 7.698 0.009 26.491", "Si 7.697 3.853 26.480", "Si 3.851 1.935 25.123", "Si 3.852 5.781 25.127", "Si 7.698 1.928 25.121", "Si 7.698 5.783 25.127", "Si 5.774 1.931 23.760", "Si 5.775 5.781 23.764", "Si 1.925 1.932 23.763", "Si 1.925 5.781 23.766", "Si 5.775 3.856 22.401", "Si 5.774 0.005 22.401", "Si 1.926 0.005 22.403", "Si 1.924 3.857 22.403", "Si 3.849 3.856 21.041", "Si 3.849 0.005 21.039", "Si 0.000 0.005 21.041", "Si 0.000 3.856 21.040", "Si 3.850 1.930 19.680", "Si 3.849 5.779 19.678", "Si 0.000 1.930 19.680", "Si 0.000 5.780 19.679", "Si 5.775 1.929 18.319", "Si 5.775 5.779 18.318", "Si 1.925 1.929 18.318", "Si 1.925 5.779 18.317", "Si 5.775 3.854 16.957", "Si 5.775 0.004 16.957", "Si 1.925 0.004 16.957", "Si 1.925 3.854 16.956", "Si 3.850 3.853 15.596", "Si 3.850 0.003 15.595", "Si 0.000 0.003 15.596", "Si 0.000 3.853 15.595", "Si 3.850 1.928 14.234", "Si 3.850 5.777 14.235", "Si 0.000 1.928 14.234", "Si 0.000 5.778 14.234", "Si 5.775 1.927 12.873", "Si 5.775 5.777 12.874", "Si 1.925 1.927 12.873", "Si 1.925 5.777 12.874", "Si 5.775 3.852 11.513", "Si 5.775 0.002 11.513", "Si 1.925 0.002 11.513", "Si 1.925 3.852 11.513", "Si 3.850 3.850 10.153", "Si 3.850 0.000 10.153", "Si 7.700 0.000 10.153", "Si 7.700 3.850 10.153", "Si 3.850 1.925 8.796", "Si 3.850 5.775 8.796", "Si 0.000 1.925 8.796", "Si 0.000 5.775 8.796", "Si 5.775 1.925 7.435", "Si 5.775 5.775 7.435", "Si 1.925 1.925 7.435", "Si 1.925 5.775 7.435", "H 5.775 0.771 6.500", "H 5.775 3.079 6.500", "H 5.775 6.929 6.500", "H 5.775 4.621 6.500", "H 1.925 3.079 6.500", "H 1.925 0.771 6.500", "H 1.925 4.621 6.500", "H 1.925 6.929 6.500", "Si 2.503 0.457 43.244", "Si 2.191 3.413 42.902", "Si 4.037 0.150 38.207", "Si 5.508 4.362 40.157", "Si 4.369 4.125 49.252", "Si 5.080 4.545 43.106", "Si 2.013 3.015 51.055", "Si 2.470 4.147 39.978", "Si 6.377 7.444 40.085", "Si 1.561 7.623 50.669", "Si 7.018 1.248 45.543", "Si 1.193 6.640 45.684", "Si 6.255 0.644 50.595", "Si 7.571 4.039 44.654", "Si 5.582 0.017 43.004", "Si 5.006 1.425 47.889", "Si 6.701 3.592 51.201", "Si 0.070 3.739 38.158", "Si 3.050 6.673 48.126", "Si 1.749 7.223 40.291", "H 6.533 4.315 52.465", "H 2.274 3.100 52.499", "H 2.160 6.969 51.837", "H 5.153 7.504 51.079", "O 2.300 6.230 46.774", "O 3.147 3.852 50.273", "O 1.985 6.841 49.324", "O 1.953 0.068 41.785", "O 5.694 1.403 46.439", "O 6.261 2.039 51.434", "O 0.322 0.186 46.231", "O 2.261 3.235 41.296", "O 6.003 3.924 44.262", "O 5.458 6.111 43.092", "O 6.636 3.599 39.301", "O 7.649 7.562 50.820", "O 7.560 2.498 37.176", "O 2.856 0.152 39.306", "O 0.103 2.668 45.480", "O 6.081 0.992 49.020", "O 3.902 3.915 36.449", "O 7.693 7.671 36.447", "O 3.782 0.385 47.885", "O 0.258 7.572 39.765", "O 0.201 5.372 45.500", "O 6.602 0.662 44.080", "O 5.896 5.915 40.153", "O 3.508 4.247 43.390", "O 1.961 5.629 40.343", "O 6.090 0.429 41.524", "O 5.486 3.861 41.692", "O 0.554 3.650 50.724", "O 3.995 6.453 37.362", "O 2.066 1.465 50.578", "O 1.931 7.089 44.309", "O 3.784 1.404 37.243", "O 7.637 5.158 37.368", "O 4.124 5.525 48.493", "O 5.765 4.254 50.058", "O 0.829 4.162 43.343", "O 5.475 0.402 38.914", "O 4.458 2.914 48.187", "O 4.105 0.566 43.270", "O 1.557 3.595 38.774", "O 2.056 1.963 43.591", "O 4.027 4.136 39.540"], "doped": ["Si 3.844 2.349 35.893", "Si 3.937 5.451 35.964", "Si 7.736 1.462 35.729", "Si 0.094 6.055 35.898", "Si 5.755 1.894 34.614", "Si 5.841 5.766 34.641", "Si 1.981 1.931 34.542", "Si 2.026 5.772 34.629", "Si 5.863 3.837 33.273", "Si 5.769 7.674 33.252", "Si 2.033 -0.019 33.236", "Si 1.947 3.868 33.229", "Si 3.913 3.841 31.913", "Si 3.903 7.667 31.821", "Si 0.046 -0.006 31.936", "Si 0.042 3.857 31.852", "Si 3.901 1.925 30.521", "Si 3.898 5.737 30.498", "Si 0.046 1.907 30.535", "Si 0.034 5.790 30.521", "Si 5.825 1.918 29.166", "Si 5.821 5.767 29.149", "Si 1.968 1.917 29.172", "Si 1.960 5.763 29.163", "Si 5.823 3.839 27.798", "Si 5.811 -0.003 27.798", "Si 1.967 -0.008 27.806", "Si 1.954 3.838 27.803", "Si 3.886 3.842 26.445", "Si 3.886 -0.005 26.436", "Si 7.739 -0.006 26.440", "Si 7.738 3.839 26.429", "Si 3.881 1.920 25.077", "Si 3.883 5.766 25.080", "Si 7.734 1.914 25.072", "Si 7.734 5.769 25.077", "Si 5.805 1.918 23.715", "Si 5.806 5.768 23.717", "Si 1.958 1.919 23.712", "Si 1.958 5.769 23.716", "Si 5.803 3.844 22.353", "Si 5.801 -0.007 22.353", "Si 1.954 -0.007 22.351", "Si 1.953 3.845 22.352", "Si 3.877 3.845 20.991", "Si 3.876 -0.006 20.989", "Si 0.026 -0.005 20.992", "Si 0.026 3.845 20.990", "Si 3.872 1.920 19.629", "Si 3.872 5.769 19.628", "Si 0.022 1.920 19.630", "Si 0.022 5.770 19.629", "Si 5.796 1.921 18.267", "Si 5.796 5.771 18.266", "Si 1.946 1.921 18.267", "Si 1.946 5.771 18.267", "Si 5.792 3.846 16.904", "Si 5.792 -0.003 16.905", "Si 1.942 -0.004 16.905", "Si 1.942 3.846 16.905", "Si 3.865 3.847 15.543", "Si 3.865 -0.003 15.543", "Si 0.016 -0.003 15.543", "Si 0.016 3.847 15.543", "Si 3.861 1.923 14.181", "Si 3.861 5.772 14.181", "Si 0.012 1.922 14.181", "Si 0.012 5.772 14.181", "Si 5.785 1.923 12.819", "Si 5.785 5.773 12.819", "Si 1.935 1.923 12.819", "Si 1.935 5.773 12.819", "Si 5.781 3.849 11.458", "Si 5.781 -0.001 11.458", "Si 1.931 -0.001 11.458", "Si 1.931 3.849 11.458", "Si 3.855 3.850 10.098", "Si 3.855 0.000 10.098", "Si 7.705 0.000 10.098", "Si 7.705 3.850 10.098", "Si 3.850 1.925 8.739", "Si 3.850 5.775 8.739", "Si 0.000 1.925 8.739", "Si 0.000 5.775 8.739", "Si 5.775 1.925 7.378", "Si 5.775 5.775 7.378", "Si 1.925 1.925 7.378", "Si 1.925 5.775 7.378", "H 5.775 0.771 6.443", "H 5.775 3.079 6.443", "H 5.775 6.929 6.443", "H 5.775 4.621 6.443", "H 1.925 3.079 6.443", "H 1.925 0.771 6.443", "H 1.925 4.621 6.443", "H 1.925 6.929 6.443", "Si 2.538 0.259 43.256", "Si 2.491 3.290 42.935", "Si 3.982 0.105 38.143", "Si 5.556 4.276 40.038", "Si 4.367 4.130 49.254", "Si 5.375 4.349 43.009", "Si 2.013 3.015 51.055", "Si 2.485 4.111 40.020", "Si 6.328 7.373 40.084", "Si 1.561 7.623 50.669", "Si 6.987 1.097 45.564", "Si 1.122 6.489 45.712", "Si 6.255 0.644 50.595", "Si 7.771 3.787 44.669", "Si 5.657 -0.252 43.011", "Si 4.998 1.433 47.893", "Si 6.701 3.592 51.201", "Si 0.132 3.676 38.048", "Si 3.048 6.674 48.119", "Si 1.713 7.162 40.318", "H 6.533 4.315 52.465", "H 2.274 3.100 52.499", "H 2.160 6.969 51.837", "H 5.153 7.504 51.079", "O 2.309 6.223 46.762", "O 3.147 3.852 50.273", "O 1.982 6.846 49.318", "O 1.890 0.083 41.784", "O 5.692 1.446 46.446", "O 6.261 2.039 51.434", "O 0.121 -0.081 46.289", "O 2.414 3.162 41.329", "O 6.255 3.606 44.129", "O 5.943 5.862 43.063", "O 6.571 3.512 39.067", "O 7.649 7.562 50.820", "O 7.835 2.316 37.188", "O 2.691 0.102 39.195", "O 0.270 2.393 45.473", "O 6.073 0.995 49.021", "O 3.895 3.887 36.521", "O 7.854 7.635 36.518", "O 3.780 0.385 47.874", "O 0.226 7.583 39.736", "O 0.276 5.114 45.565", "O 6.507 0.567 44.105", "O 6.016 5.812 40.119", "O 3.792 4.184 43.347", "O 1.931 5.581 40.431", "O 6.062 0.310 41.547", "O 5.649 3.696 41.553", "O 0.554 3.650 50.724", "O 3.981 6.406 37.353", "O 2.066 1.465 50.578", "O 1.728 7.042 44.308", "O 3.707 1.396 37.254", "O 7.782 5.086 37.280", "O 4.124 5.531 48.497", "O 5.765 4.254 50.058", "O 1.134 3.975 43.463", "O 5.366 0.343 38.983", "O 4.444 2.918 48.191", "O 4.080 -0.156 43.257", "O 1.517 3.522 38.896", "O 2.528 1.829 43.616", "O 4.022 4.182 39.544", "Li 0.937 0.763 38.082"]}, "notes_on_the_results": {"warnings": ["The doped cell has a partly filled band. So its step includes the band bending in Si by any carriers that balance the dopant's charge, and isn't a change in the band offset.", "In r²SCAN the segregation energy from Si changes by −0.34 eV at the lower density, so the main value isn't a lone dopant's."]}, "run_times": ["r²SCAN relaxation in our DFT code, 49 runs (162 to 163 atoms): 82 to 1,558 s each on 16 vCPUs (AMD EPYC).", "search of the dopant's sites with the learned potential PET-MAD (162 atoms): 603 s on 16 vCPUs (Intel Xeon).", "r²SCAN single point in our DFT code, 17 runs (2 to 163 atoms): 4 to 300 s each on 16 vCPUs (AMD EPYC).", "HSE06 single point in our DFT code, 4 runs (162 to 163 atoms): 145 to 218 s each on 32 vCPUs (AMD EPYC).", "HSE06 single point in our DFT code, 4 runs (162 to 163 atoms): 93 to 156 s each on 16 vCPUs (AMD EPYC).", "r²SCAN relaxation in our DFT code, 3 runs (648 to 649 atoms): 198 to 725 s each on 60 vCPUs (Intel Xeon).", "r²SCAN single point in our DFT code, 3 runs (648 to 649 atoms): 123 to 537 s each on 32 vCPUs (AMD EPYC).", "r²SCAN band edges of a bulk crystal in our DFT code, 2 runs (2 atoms): 4 to 5 s each on 16 vCPUs (AMD EPYC).", "HSE06 band edges of a bulk crystal in our DFT code (2 atoms): 6 s on 16 vCPUs (AMD EPYC)."]}